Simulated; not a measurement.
{"formula": "AgAlP2S6", "space_group": "C2", "property": "effective masses", "method": {"name": "r²SCAN+rVV10 without spin–orbit coupling or phonons, as the bare bands' conductivity masses, averaged over each edge's carriers at 300 K", "program": "The DFT code and BoltzTraP2 26.3.1", "known_error": "In our tests against HSE06 with spin–orbit coupling, r²SCAN's mean masses were 8% off for the electrons of 12 semiconductors and 13% off for the holes of nine, which were mostly too light."}, "notes": ["The layers lie in the ab plane.", "A carrier's mass is the harmonic mean over directions.", "The distance to the next band is the least at one k-point, among the states within 0.1 eV of the edge.", "Coordinates of k are in the reciprocal axes of the conventional cell.", "The remaining notes are on the crystal's structure and ground state.", "r²SCAN+rVV10 puts Cu's and Ag's filled d levels too high, so such a compound's gap is typically 0.6 to 1.1 eV too narrow, and can close."], "values": {"electron_mass_mₑ": 0.45, "electron_masses_by_direction_mₑ": {"at 6° from a": 0.35, "along b": 0.38, "at 6° from the normal to the ab plane": 0.91}, "electron_mass_within_layers_mₑ": 0.36, "electron_density_of_states_mass_mₑ": 0.46, "effective_density_of_conduction_states_at_300_K_per_cm3": 7.8e+18, "conduction_bottom_at": "Γ", "distance_to_the_next_conduction_band_eV": 1.04, "hole_mass_mₑ": 0.94, "hole_masses_by_direction_mₑ": {"along b": 0.52, "at 18° from [101]": 1.1, "at 11° from [10−1]": 3.0}, "hole_mass_within_layers_mₑ": 0.77, "hole_density_of_states_mass_mₑ": 1.1, "effective_density_of_valence_states_at_300_K_per_cm3": 3e+19, "valence_top_at": "zone-boundary point k = (0, 1, 0)", "distance_to_the_next_valence_band_eV": 0.35}, "structure": {"cell": {"a": 6.016, "b": 10.429, "c": 6.762, "beta": 106.75}, "sites": [["Ag", "2a", 0, 0, 0], ["Al", "2a", 0, 0.666, 0], ["P", "4c", 0.0554, 0.3334, 0.1697], ["S", "4c", 0.2134, 0.506, 0.2516], ["S", "4c", 0.2265, 0.6803, 0.7514], ["S", "4c", 0.2549, 0.8131, 0.249]], "relaxed_in": "r²SCAN+rVV10", "starting_structure": "a calculated one, made by putting other elements into a structure from the Materials Project or the Crystallography Open Database and relaxing it with the learned potential PET-OMat"}, "ground_state": {"method": "r²SCAN+rVV10", "program": "dft", "energy_above_hull_meV_per_atom": 0, "magnetic_order": "none"}, "run_times": {"this_property": ["r²SCAN+rVV10 single point with band energies, 5 runs (10 atoms, 48 k-points): from 10 s (bands at 264 k-points) to 14 s (bands at 320 k-points) on 16 vCPUs (AMD EPYC), summing to 60 s.", "BoltzTraP2, band interpolation and Boltzmann transport (10 atoms, 4 bands, 600 irreducible k-points): 10 s on 4 vCPUs (AMD EPYC).", "Together these used 17 vCPU-minutes."]}}